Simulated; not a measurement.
{"formula": "Cs3Al2H9", "space_group": "P6_3/mmc", "property": "band gap", "method": {"name": "HSE06, without phonons or spin–orbit coupling, but for the values that name the coupling", "program": "dft", "known_error": "In our tests on crystals other than halides to which it gave 4 to 6 eV, HSE06 missed 14 measured band gaps by 0.4 eV on average, nearly always too narrow, and 28 edges of absorption by as much, either way."}, "notes": ["HSE06's band edges were sought on its k-mesh, at points where the ground state's bands lie at or near their edges, and where its own levels pointed to a narrower gap. So a place that symmetry doesn't fix is usually taken from those bands, and is only rough.", "Coordinates of k are in the reciprocal axes of the conventional cell."], "structure": {"cell": {"a": 6.261, "c": 14.815}, "sites": [["Cs", "2b", 0, 0, 0.25], ["Cs", "4f", "1/3", "2/3", 0.0822], ["Al", "4f", "1/3", "2/3", 0.6626], ["H", "6h", 0.5444, 0.0888, 0.25], ["H", "12k", 0.1981, 0.3962, 0.6069]], "relaxed_in": "r²SCAN", "starting_structure": "a calculated one from the Alexandria database"}, "values": {"band_gap_eV": 4.34, "gap_type": "indirect", "valence_top_at": "M", "conduction_bottom_at": "near k = (0, 0, 0.44)", "least_direct_gap_eV": 4.47, "least_direct_gap_at": "near k = (0, 0, 0.44)", "band_gap_with_spin_orbit_eV": 4.34}, "ground_state": {"method": "r²SCAN", "program": "dft", "energy_above_hull_meV_per_atom": 0, "band_gap_eV": 3.82, "magnetic_order": "none"}, "notes_on_the_results": {"notes": ["Spin–orbit coupling doesn't change the gap in r²SCAN on this structure, and so is taken not to change HSE06's."]}, "run_times": {"this_property": ["HSE06 single point with band energies (28 atoms, 18 k-points, bands at 3 k-points): 16 s on 16 vCPUs (AMD EPYC).", "r²SCAN+SOC single point with band energies (28 atoms, 32 k-points, with a search for the band edges over many further k-points): 7 s on 16 vCPUs (AMD EPYC).", "Together these used 6.1 vCPU-minutes.", "Of these, the runs added for a study of the band edges with spin–orbit coupling (methods run: r²SCAN+SOC) used 1.9 vCPU-minutes.", "A calculation may also rest on runs that weren't added for it."]}}